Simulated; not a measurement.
{"formula": "CaGeO3", "space_group": "P-1", "property": "quasiparticle band gap", "method": {"name": "G₀W₀ from r²SCAN, without phonons or spin–orbit coupling, but for the values that name the coupling", "program": "dft", "known_error": "In our tests on 25 oxides such as SnO₂, CaO and LaAlO₃, G₀W₀ from r²SCAN missed 12 measured band gaps by 0.4 eV on average, either way, and lay 0.3 above 13 edges of absorption."}, "notes": ["For the gap with spin–orbit coupling, each band edge is moved as the coupling moves it in r²SCAN.", "Excitons absorb light below this gap: by some tens of meV in a covalent semiconductor, by up to several tenths of an eV in an oxide, and by 1 to 4 eV where molecular ions or separate groups, such as NO₂⁻ or VO₄³⁻, hold them.", "The DFT code gives the quasiparticle levels, and our own scripts extrapolate them in plane waves and k-points and interpolate them onto a denser mesh of k-points.", "Coordinates of k are in the reciprocal axes of the conventional cell.", "The remaining notes are on the crystal's structure and ground state.", "A real form can lie above another if it is made at high pressure or temperature. DFT can also misrank two forms, as r²SCAN puts rutile above anatase, and hcp Co above bcc."], "structure": {"cell": {"a": 7.301, "b": 7.543, "c": 8.135, "alpha": 103.48, "beta": 94.69, "gamma": 90.11}, "sites": [["Ca", "2i", 0.0305, 0.2536, 0.0124], ["Ca", "2i", 0.2586, 0.9268, 0.7078], ["Ca", "2i", 0.2613, 0.426, 0.7084], ["Ge", "2i", 0.2221, 0.5558, 0.3223], ["Ge", "2i", 0.2251, 0.1063, 0.3184], ["Ge", "2i", 0.4466, 0.7738, 0.0945], ["O", "2i", 0.026, 0.5735, 0.192], ["O", "2i", 0.0278, 0.0239, 0.1883], ["O", "2i", 0.2252, 0.6373, 0.538], ["O", "2i", 0.2304, 0.1267, 0.5321], ["O", "2i", 0.2594, 0.3197, 0.2707], ["O", "2i", 0.2892, 0.7257, 0.9194], ["O", "2i", 0.3165, 0.2292, 0.904], ["O", "2i", 0.4186, 0.6296, 0.2387], ["O", "2i", 0.421, 0.9969, 0.2261]], "relaxed_in": "r²SCAN", "starting_structure": "a measured one from the Crystallography Open Database"}, "values": {"band_gap_eV": 6.58, "gap_type": "indirect", "valence_top_at": "zone-boundary point k = (0.5, 0.5, −0.5)", "conduction_bottom_at": "Γ", "least_direct_gap_eV": 6.73, "least_direct_gap_at": "Γ", "numerical_error_eV": 0.08, "quasiparticle_weight_at_valence_top": 0.78, "quasiparticle_weight_at_conduction_bottom": 0.85, "gap_between_the_same_states_in_r²SCAN_eV": 4.28, "gap_between_the_same_states_with_bare_exchange_eV": 13.9, "band_gap_with_spin_orbit_eV": 6.58, "least_direct_gap_with_spin_orbit_eV": 6.73}, "ground_state": {"method": "r²SCAN", "program": "dft", "energy_above_hull_meV_per_atom": 12, "band_gap_eV": 4.28, "magnetic_order": "none"}, "notes_on_the_results": {"notes": ["On 16 k-points, with the screening and the empty bands cut off at 100 eV, G₀W₀'s gap is an unconverged 6.17 eV. Extrapolating the mesh, from 8 and 16 points, changes that by −0.01 eV. Extrapolating the basis, by runs with harder PAW files and cutoffs of up to 260 eV on a coarser mesh, and by a remainder that is fitted to higher cutoffs in small cells, changes it by +0.43 eV. The numerical error is about ±0.08 eV, mostly from the basis.", "Spin–orbit coupling changes r²SCAN's gap by under 0.02 eV.", "The remaining notes are on the crystal's structure and ground state.", "The crystal lies 12 meV per atom above another structure of this formula, one from the Materials Project in space group I4_1/a."]}, "run_times": {"this_property": ["G₀W₀@r²SCAN quasiparticle energies with their ground state, 2 runs (30 atoms): 32 s (2 k-points, 2,215 bands, 165 eV screening cutoff) and 39 s (2×2×2 k-mesh, 1,112 bands, 100 eV screening cutoff) on 16 vCPUs (AMD EPYC).", "G₀W₀@r²SCAN quasiparticle energies with their ground state, 2 runs (30 atoms): 25 s (16 k-points, 1,112 bands, 100 eV screening cutoff) and 46 s (2 k-points, 4,258 bands, 260 eV screening cutoff) on 60 vCPUs (AMD EPYC).", "G₀W₀@r²SCAN quasiparticle energies with their ground state, 2 runs (30 atoms, 2 k-points): 29 s (1,112 bands, 100 eV screening cutoff) and 70 s (1,186 bands, 105 eV screening cutoff) on 4 vCPUs (AMD EPYC).", "r²SCAN single point with band energies (30 atoms, 24 k-points, bands at 4 k-points): 20 s on 4 vCPUs (Intel Xeon 6975P-C).", "r²SCAN+SOC single point with band energies (30 atoms, 24 k-points, with a search for the band edges over many further k-points): 45 s on 16 vCPUs (AMD EPYC).", "Together these used 1.8 vCPU-hours."]}}